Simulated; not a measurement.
{"formula": "Rb2Am3O6", "space_group": "C2/m", "property": "magnetic ground state among collinear orders", "method": {"name": "r²SCAN", "program": "dft", "known_error": "On compounds of Ce, Yb and the actinides in our tests, it told rightly whether a magnet has a net moment or is an antiferromagnet in 29 of 41, and gave moments to 30 of 43 that have no magnetic order."}, "notes": ["The moments are spins alone, and a site's is that within a sphere whose radius is about 0.4 of its atom's shortest bond.", "A label such as Am1 counts that element's sites, in the structure's order.", "The values with spin–orbit coupling rest on a further run, with no atom moved and the spins started along c. All the others leave it out.", "The polarisation is averaged over about 0.1 eV.", "Nearly all the compounds of Am from which the hull is built are copies of like elements' compounds, so a missing competing phase is likelier than usual.", "A partly filled 5f shell has several states in r²SCAN, and a calculation can end in one that is up to 0.1 eV per atom above the lowest, with another gap and another ranking of the magnetic orders. In our tests against measurement, r²SCAN bound trivalent americium too weakly, by about 0.8 eV for each Am atom, and tetravalent by 0.4. So it can make americium divalent where it really isn't.", "The moments on americium are the spins alone, without the orbital moment, which opposes the spin and is usually as large or larger. The real moments on americium, and their order, may be quite different, or they may vanish.", "r²SCAN can give a metal moments that are too large, or that the real one lacks, and can choose the wrong order."], "caution": "Some of these results are doubtful; see the notes after them.", "values": {"magnetic_order": "ferromagnetic", "kind_of_order_is_decided_in_this_method": false, "net_moment_μB_per_formula_unit": 17.0, "magnetisation_T": 0.91, "site_moments_μB": {"Am1": 5.16, "Am2": 5.2, "O1": -0.11, "O2": -0.1}, "spin_polarisation_at_fermi_level_percent": 100, "whole_band_gap_of_the_insulating_spin_eV": 4.63, "with_spin_orbit": {"sizes_of_spin_moments_μB": {"Am": 4.98}, "net_spin_moment_μB_per_formula_unit": 16.5}, "without_it_on_the_same_k_points": {"sizes_of_spin_moments_μB": {"Am": 5.19}, "net_spin_moment_μB_per_formula_unit": 17.0}, "list_of_orders": [{"order": "parallel spins", "energy_meV_per_magnetic_atom": 0}, {"order": "spins opposed in none of the Am2–Am2 pairs at 3.55 Å, none of the Am1–Am2 pairs at 3.56 Å, none of the Am2–Am2 pairs at 3.58 Å and all of the Am1–Am1 pairs at 6.87 Å", "energy_meV_per_magnetic_atom": 0.1}, {"order": "spins opposed in none of the Am2–Am2 pairs at 3.55 Å, half of the Am1–Am2 pairs at 3.56 Å, half of the Am2–Am2 pairs at 3.58 Å and none of the Am1–Am1 pairs at 6.87 Å", "energy_meV_per_magnetic_atom": 41}, {"order": "spins opposed in all of the Am2–Am2 pairs at 3.55 Å, half of the Am1–Am2 pairs at 3.56 Å, half of the Am2–Am2 pairs at 3.58 Å and none of the Am1–Am1 pairs at 6.87 Å", "energy_meV_per_magnetic_atom": 57}]}, "structure": {"cell": {"a": 6.184, "b": 10.718, "c": 6.869, "beta": 107.34}, "sites": [["Rb", "4g", 0, 0.1671, 0], ["Am", "2c", 0, 0, 0.5], ["Am", "4h", 0, 0.3346, 0.5], ["O", "4i", 0.2709, 0, 0.3363], ["O", "8j", 0.2173, 0.1702, 0.664]], "relaxed_in": "r²SCAN", "starting_structure": "a guess, made by putting other elements into another crystal's structure, with its cell estimated from like compounds, by learned potentials and a fit to DFT's volumes"}, "ground_state": {"method": "r²SCAN", "program": "dft", "energy_above_hull_meV_per_atom": 1}, "notes_on_the_results": {"notes": ["By their coarse meshes of k-points, the list's energies can be several meV off.", "The magnetic order is undecided, since the lowest states are too close to rank with confidence. One of them has opposed spins and no net moment, and the values are for another.", "This is the lowest state found from 15 collinear starts. The list's distances and energies, per Am, are from rougher runs with fewer k-points, on the structure relaxed from parallel spins. With the two compared states relaxed and with the full k-points, the best other state lies 0.1 meV per Am higher. The list leaves out further states, from +57 up.", "It is a half-metal, with its gap in the minority spin. r²SCAN puts the filled 5f levels of americium too high and the empty ones too low, which can close a gap, and then makes its magnetic order and spin polarisation unreliable. Such salts are usually insulators, so the real crystal may well have a gap.", "Spin–orbit coupling takes the ground state's density of states at the Fermi level from 0.34 to 0.26 per eV per atom."]}}